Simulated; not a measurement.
{"formula": "MnSnF6", "space_group": "R-3", "property": "phonon spectrum", "method": {"name": "harmonic phonons by finite displacements in r²SCAN+U", "program": "The DFT code for the forces and phonopy 4.13 for the interpolation, with our own scripts for the force constants and sums", "known_error": "In our tests of r²SCAN on magnetic insulators, mostly with a U, the highest optical frequency at Γ, without any longitudinal shift, was typically 1% from the measured one and at worst 35% (17 crystals), and the entropy, which lacks the spins' part, up to 22% too low (4)."}, "notes": ["The force constants are from frozen waves at 8 distinct wavevectors, on a superlattice that is at least 10 Å across.", "Its magnetic state has less symmetry than its space group, as has any distortion that comes with it, which can split modes, and where it makes two kinds of one named point, the softer is listed.", "The LO–TO splitting is from Born charges and ε∞ found by perturbation theory with PBEsol+U, on the crystal as relaxed in PBEsol+U, with a U of 3.9 eV on Mn, so the longitudinal modes and the highest frequency are less sure than the rest.", "The optical frequencies at Γ are without the shift of the longitudinal modes.", "The sums over the modes are given whether or not the crystal survives to each temperature, and leave out anharmonicity, thermal expansion and the spins' part.", "An instability between the calculated wavevectors could be missed, as could a weak one to a uniform strain.", "The Debye temperature is that of a Debye spectrum with the same mean frequency, and can lie far from the usual one, which rests on the sound waves.", "The dispersion's lines are in the reciprocal axes of the conventional cell, and run from Γ up to the wave that doubles the primitive cell. A point with * is interpolated, which is least sure for the lowest branches, and can make a real mode imaginary. At ζ = 0 the longitudinal modes have their shift for that direction. The moments make some equivalent directions unlike. Each line is only one of those, and its indices don't say which.", "Wavevectors q are in the reciprocal axes of the conventional cell.", "The values leave out spin–orbit coupling.", "The remaining notes are on the crystal's structure and ground state.", "In our tests on five chlorides and bromides, the gap in r²SCAN with a U was up to 1.5 eV too narrow. We have tested no fluoride, whose gap may be several eV too narrow.", "r²SCAN+U can choose the wrong magnetic order, or give one to a crystal that really has none."], "structure": {"cell": {"a": 5.291, "c": 14.319}, "sites": [["Mn", "3a", 0, 0, 0], ["Sn", "3b", 0, 0, 0.5], ["F", "18f", 0.0121, 0.3842, 0.2468]], "relaxed_in": "r²SCAN+U (U = 1.7 eV on Mn)", "starting_structure": "a calculated one from the Materials Project"}, "values": {"has_imaginary_modes": false, "highest_frequency_cm-1": 630, "optical_frequencies_at_gamma_cm-1": [104, 104, 140, 140, 157, 178, 178, 184, 195, 247, 262, 262, 291, 291, 294, 460, 460, 550, 550, 551, 597], "highest_longitudinal_frequency_at_gamma_cm-1": 630, "frequencies_at_zone_boundary_cm-1": {"q = (0, 1/2, 1)": [46, 48, 71, 110, 115, 131, 143, 154, 154, 174, 198, 215, 219, 248, 268, 299, 312, 343, 461, 549, 551, 552, 557, 585], "q = (1/2, 0, 1/2)": [75, 82, 89, 92, 100, 112, 153, 169, 178, 192, 211, 225, 230, 255, 268, 280, 292, 306, 479, 482, 538, 538, 596, 617], "q = (0, 0, 3/2)": [86, 86, 87, 87, 112, 116, 165, 165, 178, 178, 213, 222, 255, 255, 270, 278, 278, 299, 480, 480, 537, 537, 598, 628]}, "dispersion_cm-1": {"(ζ, 0, 0)": {"ζ = 0": [0, 0, 0, 104, 104, 140, 148, 157, 178, 184, 195, 206, 247, 262, 262, 291, 294, 328, 460, 460, 550, 551, 597, 622], "ζ = 3/8*": [57, 63, 87, 94, 103, 124, 150, 156, 179, 187, 209, 215, 233, 257, 263, 284, 295, 322, 470, 484, 543, 546, 595, 612], "ζ = 3/4*": [46, 81, 88, 97, 105, 130, 146, 164, 177, 179, 204, 220, 242, 254, 267, 280, 298, 314, 480, 482, 537, 552, 594, 612], "ζ = 9/8*": [58, 67, 91, 98, 102, 131, 152, 158, 175, 182, 203, 230, 245, 259, 260, 282, 293, 308, 469, 485, 541, 545, 596, 621], "ζ = 3/2": [46, 48, 71, 110, 115, 131, 143, 154, 154, 174, 198, 215, 219, 248, 268, 299, 312, 343, 461, 549, 551, 552, 557, 585]}, "(ζ, ζ, 0)": {"ζ = 0": [0, 0, 0, 104, 104, 140, 148, 157, 178, 184, 195, 206, 247, 262, 262, 291, 294, 328, 460, 460, 550, 551, 597, 622], "ζ = 1/6*": [34, 63, 67, 96, 103, 135, 148, 156, 173, 186, 205, 225, 238, 246, 274, 280, 292, 325, 468, 475, 542, 552, 596, 614], "ζ = 1/4*": [50, 82, 86, 96, 102, 120, 143, 159, 173, 192, 212, 225, 232, 241, 263, 283, 299, 324, 480, 481, 539, 553, 594, 607], "ζ = 1/3*": [61, 77, 80, 100, 108, 121, 139, 155, 175, 188, 209, 212, 232, 248, 257, 285, 312, 327, 475, 499, 542, 554, 589, 595], "ζ = 1/2": [46, 48, 71, 110, 115, 131, 143, 154, 154, 174, 198, 215, 219, 248, 268, 299, 312, 343, 461, 549, 551, 552, 557, 585]}, "(0, 0, ζ)": {"ζ = 0": [0, 0, 0, 104, 104, 140, 141, 167, 177, 178, 184, 247, 248, 262, 262, 291, 291, 305, 460, 460, 550, 550, 597, 630], "ζ = 3/8*": [27, 27, 36, 104, 104, 142, 142, 159, 179, 179, 190, 245, 250, 261, 261, 289, 289, 304, 463, 463, 549, 549, 597, 630], "ζ = 3/4*": [52, 52, 68, 102, 102, 145, 148, 148, 182, 182, 199, 238, 257, 258, 258, 285, 285, 303, 469, 469, 545, 545, 598, 629], "ζ = 9/8*": [71, 71, 94, 96, 96, 130, 158, 158, 181, 181, 207, 229, 255, 255, 266, 280, 280, 301, 477, 477, 540, 540, 598, 629], "ζ = 3/2": [86, 86, 87, 87, 112, 116, 165, 165, 178, 178, 213, 222, 255, 255, 270, 278, 278, 299, 480, 480, 537, 537, 598, 628]}}, "density_of_states": {"bin_width_cm-1": 40, "percent_of_modes": [1, 8, 13, 10, 11, 10, 10, 9, 3, 0, 0, 5, 3, 9, 6, 3]}, "mean_frequency_cm-1": 272, "mean_frequency_by_element_cm-1": {"Mn": 204, "Sn": 220, "F": 292}, "debye_temperature_of_the_mean_frequency_K": 522, "widest_gap_cm-1": 117, "branch_groups": [{"branches": 18, "range_cm-1": [0, 343], "kinetic_energy_percent": {"F": 70, "Mn": 16, "Sn": 14}}, {"branches": 6, "range_cm-1": [460, 630], "kinetic_energy_percent": {"F": 91}}], "zero_point_energy_meV_per_atom": 50.6, "vibrational_free_energy_meV_per_atom": {"50 K": 50, "100 K": 47, "200 K": 34, "298 K": 11, "600 K": -97, "1000 K": -298}, "vibrational_entropy_J_per_K_mol_atoms": {"50 K": 2.5, "100 K": 8.0, "200 K": 18.2, "298 K": 26.0, "600 K": 41.8, "1000 K": 54.2}, "isochoric_heat_capacity_J_per_K_mol_atoms": {"50 K": 4.9, "100 K": 11.2, "200 K": 18.0, "298 K": 21.0, "600 K": 23.8, "1000 K": 24.5}, "isochoric_specific_heat_at_298_K_J_per_g_K": 0.584, "mean_on_site_force_constant_N_per_m": {"Mn": 164, "Sn": 565, "F": 131}, "rms_displacement_along_one_axis_at_298_K_Å": {"Mn": 0.105, "Sn": 0.096, "F": 0.137}, "rms_displacement_along_one_axis_at_0_K_Å": {"Mn": 0.046, "Sn": 0.036, "F": 0.069}, "rms_displacement_by_axis_at_298_K_Å": {"Mn": {"c": 0.099, "perpendicular to c": 0.108}, "Sn": {"c": 0.09, "perpendicular to c": 0.099}, "F": {"c": 0.139, "perpendicular to c": 0.136}}}, "ground_state": {"method": "r²SCAN+U", "program": "dft", "energy_above_hull_meV_per_atom": 0, "magnetic_order": "antiferromagnetic"}, "notes_on_the_results": {"notes": ["The zone's boundary is listed only where a wave doubles the cell. The softest mode there has 47% of its kinetic energy on Sn, 33% on F and 21% on Mn.", "The forces are those of its calculated antiferromagnetic order at 0 K."]}, "run_times": {"this_property": ["r²SCAN+U single point, 124 runs (spin-polarised): from 10 s (16 atoms, 96 k-points) to 38 s (32 atoms, 48 k-points) on 16 vCPUs (AMD EPYC), summing to 44 min.", "PBEsol+U single point (16 atoms, 48 k-points, spin-polarised): 9 s on 4 vCPUs (AMD EPYC).", "PBEsol+U single point (16 atoms, 168 k-points, spin-polarised): 14 s on 16 vCPUs (AMD EPYC).", "PBEsol+U relaxation (16 atoms, 48 k-points, spin-polarised, 8 steps): 15 s on 16 vCPUs (AMD EPYC).", "PBEsol+U single point with band energies, 2 runs (16 atoms, 168 k-points, spin-polarised): 15 s (bands at 37 k-points) and 17 s (bands at 151 k-points) on 16 vCPUs (AMD EPYC).", "PBEsol+U DFPT permittivity and Born charges with their ground state (16 atoms, 64 k-points, 64-point k-mesh for the field's response in a reduced basis, spin-polarised): 2.7 min on 16 vCPUs (AMD EPYC).", "phonopy, phonon spectrum and thermal properties from given force constants (8 atoms): 4 s on 4 vCPUs (Intel Xeon).", "phonopy, phonon density of states from given force constants (8 atoms): 3 s on 4 vCPUs (Intel Xeon).", "phonopy, phonon dispersion from given force constants (8 atoms): 2 s on 4 vCPUs (Intel Xeon).", "Together these used 13 vCPU-hours."]}}